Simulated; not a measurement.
{"formula": "LiMgGaF6", "space_group": "P4_2nm", "property": "effective masses", "method": {"name": "r²SCAN without spin–orbit coupling or phonons, as the bare bands' conductivity masses, averaged over each edge's carriers at 300 K", "program": "The DFT code and BoltzTraP2 26.3.1", "known_error": "We have no test on bands as narrow as its holes', whose masses depend strongly on the functional, and whose real carriers often hop as small polarons, while in our tests the electrons' masses of 12 semiconductors were 8% off HSE06's."}, "notes": ["A carrier's mass is the harmonic mean over directions.", "The distance to the next band is the least at one k-point, among the states within 0.1 eV of the edge.", "The remaining notes are on the crystal's structure and ground state.", "The gap of a halide in r²SCAN is typically 25 to 35% too narrow, by our tests."], "values": {"electron_mass_mₑ": 0.63, "electron_masses_by_direction_mₑ": {"in the ab plane": 0.64, "along c": 0.6}, "electron_density_of_states_mass_mₑ": 0.62, "effective_density_of_conduction_states_at_300_K_per_cm3": 1.2e+19, "conduction_bottom_at": "Γ", "distance_to_the_next_conduction_band_eV": 1.38, "hole_mass_mₑ": 3.6, "hole_masses_by_direction_mₑ": {"in the ab plane": 3.3, "along c": 4.2}, "hole_density_of_states_mass_mₑ": 3.3, "effective_density_of_valence_states_at_300_K_per_cm3": 1.5e+20, "valence_top_at": "Γ", "distance_to_the_next_valence_band_eV": 0.08}, "structure": {"cell": {"a": 4.594, "c": 8.95}, "sites": [["Li", "2a", 0, 0, 0], ["Mg", "2a", 0, 0, 0.3302], ["Ga", "2a", 0, 0, 0.6666], ["F", "4c", 0.1915, 0.1915, 0.5059], ["F", "4c", 0.1959, 0.1959, 0.8231], ["F", "4c", 0.208, 0.208, 0.1688]], "relaxed_in": "r²SCAN", "starting_structure": "a calculated one from the Alexandria database"}, "ground_state": {"method": "r²SCAN", "program": "dft", "energy_above_hull_meV_per_atom": 0, "magnetic_order": "none"}, "run_times": {"this_property": ["r²SCAN single point with band energies (18 atoms, 75 k-points, bands at 40 k-points): 19 s on 4 vCPUs (Intel Xeon).", "r²SCAN single point with band energies, 4 runs (18 atoms, 75 k-points): from 9 s (bands at 85 k-points) to 21 s (bands at 320 k-points) on 16 vCPUs, summing to 49 s.", "BoltzTraP2, band interpolation and Boltzmann transport (18 atoms, 7 bands, 183 irreducible k-points): 6 s on 4 vCPUs (AMD EPYC).", "Together these used 15 vCPU-minutes."]}}